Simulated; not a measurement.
{"fragment": "cyclo[CCHCHCHCHCH]", "formula": "C6H5", "covered_by": "Si*, 18 in the cell, or 14.5 a nm²", "face": "tetragonal WSi₂(112)", "about": "Part of a network of reactions for the thermal atomic layer deposition of WSi2 on itself. The slab was cut from the crystal at rev-vdW-DF2's lattice (a = 3.226, c = 7.858 Å), and is 8.4 Å thick, with its lowest 57% of atoms held and Si outermost. In rev-vdW-DF2 it had the lowest surface energy of 19 endings of 9 low-index faces that aren't polar, each in its smallest cell, at chemical potentials midway between those of the film's equilibria with its two neighbouring solids. In rev-vdW-DF2's tests of this slab with Cl, CO and an adatom, a finer k-mesh than the energies' moved an energy of adsorption by up to 0.005 eV (0.3%), a wider cell (where the site was the same) by 0.04 eV (2.4%), and more held layers by 0.09 eV (5.5%), where the percentages are of those energies' mean size. Its outer atoms shift off their symmetric places, in patterns that lie within 0.02 eV a cell of one another. The film is taken to be this form of the crystal, though it may grow in another, or be amorphous.", "method": "Plane-wave PAW DFT in our DFT code. rev-vdW-DF2 made the structures and vibrations, from starts that learned potentials proposed, and r²SCAN+rVV10, optB88-vdW and RPBE are single points on those structures. optB88-vdW is close kin to rev-vdW-DF2, so their agreement shows little. RPBE has no dispersion, so it binds large fragments too weakly, to the slab and to each other. A star marks what is adsorbed. Energies are electronic, with no zero-point energy unless they say so. PET-MAD ran with D3 dispersion. The slab is W24Si60, with its lowest 48 atoms held, in a cell of 1.24 nm² by 30 Å, with a dipole correction. Its k-mesh is 2×2 shifted for structures and 3×3 for energies, which are extrapolated from a Gaussian smearing of 0.2 eV. Each energy had a search for lower electronic states. rev-vdW-DF2's also tested for a magnet, and the other methods have spin only where it found one. In a bond or a structure the slab's atoms are marked (s) and the layer's (l), and z is from the slab's highest atom under the layer alone. Atoms count as bonded within 1.22 times the sum of their covalent radii plus 0.1 Å, and hollows of different stacking aren't told apart. Wavenumbers are with the slab held still, so by the reduced mass the stretch of a bond to one of its atoms is too low, by up to about half where that atom is much the lighter. The layer is held still too, so the stretch of a heavy atom's bond to one of its light atoms can be several times too low. The layer serves as the surface. Its atoms stay near their places in the lowest arrangement found in which all touch the slab, and none of the slab's moves by over about 1.8 Å. Each energy is taken against that layer alone. Whatever the equation names is added to the whole layer. Whether such a layer would form, or last at a process's temperature, isn't tested here.", "the_layer_alone_in_rev-vdW-DF2": {"copies_by_their_bonds": {"Si to 1 Si": 7, "Si to 2 Si and 1 W": 6, "Si to 2 Si": 2, "Si to 1 Si and 1 W": 1, "Si to 3 Si and 1 W": 1, "Si to 3 Si": 1}, "contacts_of_bonding_length_between_copies": {"Si–Si": 27}, "it_rebuilds_the_face": "It moves atoms of the slab by up to about 1.4 Å."}, "known_errors": ["Against 9 binding energies of H, O and small molecules on Ru, Rh and Ir, derived from measurements, the mean absolute error was 0.33 eV (29% of the mean size) in rev-vdW-DF2, 0.49 (43%) in r²SCAN+rVV10, 0.33 (29%) in optB88-vdW and 0.29 (25%) in RPBE. In rev-vdW-DF2, all of them were too strong. RPBE's error is mostly that of NH₃ and two alkanes, which it binds too weakly or not at all. In rev-vdW-DF2, 7 differences between them of over 0.2 eV (0.61 on average) were 25% off, and 100% had the right sign. So rev-vdW-DF2 missed our pass mark (0.2 eV and 25%, with differences under 50% off and 85% right in sign). Trends between faces are barely tested. No measured case had a halogen, a precursor or a large ligand, or was on Mo or a compound.", "That check is of clean faces. Among spectators only two values were checked, water's binding among O on Ru and CO's barrier to burning among O on Rh (with 0.44 of a layer, against the measured 0.5), and the mean absolute error was 0.18 eV (20% of the mean size) in rev-vdW-DF2, 0.33 (37%) in r²SCAN+rVV10, 0.18 (21%) in optB88-vdW and 0.27 (30%) in RPBE. These are too few for a pass.", "A lower arrangement may exist. A fragment that is no step's reactant has seldom had such a start.", "Of 161 random states and tops on covered faces, a search twice as long from another seed found one lower by over 0.1 eV for 29 (18%), by 1.12 eV at most, and only a higher one for 25. It found one for 1 of the 2 that had none.", "In 14 random cases with no spin in the narrower cells, VASP's r²SCAN+rVV10 gave the saddles' heights over their two ends within 0.008 eV of this program's on average (1.0% of their mean size), and 0.04 eV at worst."], "search": "The learned potential PET-MAD relaxed 112 starts, and then 96 changes to the lowest. Another learned potential relaxed the lowest again, with more starts. DFT relaxed 5 of the proposed structures.", "reaction": "6 CH4(g) → cyclo[CCHCHCHCHCH]* + 9.5 H2(g)", "its_energy_eV": {"covered": {"rev-vdW-DF2": 5.56, "r²SCAN+rVV10": 6.28, "optB88-vdW": 5.41, "RPBE": 6.76, "range": "1.35 eV, 22% of their mean size (0.87 eV without RPBE)", "signs": "agree"}, "clean": {"rev-vdW-DF2": 5.64, "r²SCAN+rVV10": 6.46, "optB88-vdW": 5.49, "RPBE": 6.82}}, "rise_from_the_clean_face_eV": {"rev-vdW-DF2": -0.08, "r²SCAN+rVV10": -0.19, "optB88-vdW": -0.08, "RPBE": -0.06, "range": "0.13 eV, 127% of their mean size (0.11 eV without RPBE)", "signs": "agree"}, "in_rev-vdW-DF2": {"bonded": "C to 1 Si", "bonded_on_the_clean_face": "C to 1 Si", "bonds_to_the_slab_Å": {"C1–Si(l)": [1.88]}, "own_bonds_Å": {"C1–C2": 1.41, "C2–C4": 1.39, "C4–C6": 1.4, "C6–C8": 1.4, "C1–C10": 1.41, "C8–C10": 1.39}, "bader_charge_e": -0.66, "bader_charges_e": {"C1": -0.7, "C2": -0.02, "C4": -0.01, "C6": -0.01, "C8": -0.01, "C10": -0.02}, "work_function_eV": {"the_layer_alone": 4.77, "with_it": 4.28}, "structure_Å": "C1 0.00 0.00 4.20; C2 1.16 -0.05 4.99; H3 2.02 -0.66 4.67; C4 1.25 0.66 6.18; H5 2.16 0.61 6.78; C6 0.17 1.44 6.61; H7 0.24 2.01 7.54; C8 -0.99 1.51 5.84; H9 -1.83 2.12 6.16; C10 -1.08 0.79 4.64; H11 -1.99 0.85 4.05; Si(l) -0.05 -0.88 2.55"}, "doubts": ["Some of these results are doubtful; see the notes after them."], "notes_on_the_results": {"doubts": ["cyclo[CCHCHCHCHCH]* moves an atom of the slab or the layer by 1.18 Å, so it doesn't simply lie on the face as that was cut."]}, "run_times": ["a search for a fragment's layers with the learned potential PET-MAD (113 atoms): 3,032 s on 16 vCPUs (AMD EPYC).", "anneals by molecular dynamics, and relaxations with a learned potential, and not DFT (102 atoms): 103 s on one shared H100.", "relaxations with a learned potential, and not DFT, 2 runs (102 to 113 atoms): 2 to 19 s each on one shared H100.", "rev-vdW-DF2 relaxation of a slab in our DFT code, 10 runs (102 to 113 atoms): 54 to 851 s each on 16 vCPUs (AMD EPYC, Intel Xeon).", "rev-vdW-DF2 single point on a slab in our DFT code, with a search for lower electronic states, 4 runs (102 to 113 atoms): 35 to 495 s each on 16 vCPUs (AMD EPYC, Intel Xeon).", "a search for a fragment's poses with the learned potential PET-MAD (113 atoms): 1,664 s on 16 vCPUs (Intel Xeon).", "r²SCAN+rVV10 single point on a slab in our DFT code, with a search for lower electronic states, 2 runs (102 to 113 atoms): 143 to 203 s each on 16 vCPUs (AMD EPYC).", "optB88-vdW single point on a slab in our DFT code, with a search for lower electronic states, 2 runs (102 to 113 atoms): 86 to 178 s each on 16 vCPUs (AMD EPYC, Intel Xeon).", "RPBE single point on a slab in our DFT code, with a search for lower electronic states, 2 runs (102 to 113 atoms): 34 to 51 s each on 16 vCPUs (AMD EPYC).", "rev-vdW-DF2 force constants of an adsorbate by finite differences in our DFT code, 2 runs (113 atoms): 486 to 671 s each on 16 vCPUs (AMD EPYC)."]}